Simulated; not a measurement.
{"formula": "Zr4SnC2S", "space_group": "P-6m2", "property": "electric field gradients and quadrupole couplings", "method": {"name": "r²SCAN", "program": "dft", "known_error": "In our tests on 74 crystals, 83 quadrupole couplings of various elements lay typically 10% from the measured ones, and within 25% four times in five, though small ones can be far off."}, "notes": ["The gradients are for atoms at rest. Vzz is the tensor's principal value of largest size. A coupling is the size of eQVzz/h, for the isotope's tabulated quadrupole moment Q (Stone, IAEA, INDC(NDS)-0833, 2021). A site's number counts its element's sites in the structure's order.", "Spin–orbit coupling is left out, which can move the gradients at and beside Sn. In our tests it moved some heavy elements' by next to nothing, and Bi's in Bi₂Se₃ by over half.", "At Zr1, Zr2, Sn and C, a coarser mesh of k-points may change the gradient by up to a quarter, or by 0.04 × 10²¹ V/m² where it is small."], "structure": {"cell": {"a": 3.397, "c": 13.447}, "sites": [["Zr", "2g", 0, 0, 0.3645], ["Zr", "2h", "1/3", "2/3", 0.1798], ["Sn", "1a", 0, 0, 0], ["C", "2i", "2/3", "1/3", 0.2716], ["S", "1d", "1/3", "2/3", 0.5]], "relaxed_in": "r²SCAN", "starting_structure": "a calculated one from the Open Quantum Materials Database"}, "values": {"sites": {"Zr1": {"Vzz_1e21_V_per_m2": 0.21, "asymmetry": 0.0, "isotope": "91Zr", "quadrupole_coupling_size_MHz": 0.891, "highest_NQR_line_MHz": 0.267}, "Zr2": {"Vzz_1e21_V_per_m2": 3.32, "asymmetry": 0.0, "isotope": "91Zr", "quadrupole_coupling_size_MHz": 14.1, "highest_NQR_line_MHz": 4.24}, "Sn": {"Vzz_1e21_V_per_m2": -31.9, "asymmetry": 0.0}, "C": {"Vzz_1e21_V_per_m2": 0.31, "asymmetry": 0.0}, "S": {"Vzz_1e21_V_per_m2": 2.62, "asymmetry": 0.0, "Vzz_axis": "along c", "isotope": "33S", "quadrupole_coupling_size_MHz": 4.4, "highest_NQR_line_MHz": 2.2}}}, "ground_state": {"method": "r²SCAN", "program": "dft", "energy_above_hull_meV_per_atom": 0, "magnetic_order": "none"}, "notes_on_the_results": {"notes": ["By Löwdin's projections, S's p orbital along the axis of Vzz holds 1.53 electrons, and the two across it 1.58 each on average. These counts move charge from anions to cations, so they compare only between sites with like neighbours, and to about 0.03 electron. In our tests an imbalance of under 0.2 electron followed the gradient poorly."]}, "run_times": {"this_property": ["r²SCAN single point with electric field gradients (8 atoms, 3,456 k-points): 17 s on 16 vCPUs (AMD EPYC).", "r²SCAN single point with electric field gradients (8 atoms, 1,805 k-points): 27 s on 4 vCPUs (AMD EPYC).", "r²SCAN single point (8 atoms, 900 k-points): 24 s on 4 vCPUs (AMD EPYC).", "Together these used 7.9 vCPU-minutes."]}}